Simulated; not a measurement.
{"formula": "LiLu2IrO6", "space_group": "P2_1/c", "property": "orbital make-up of the electronic states", "method": {"name": "r²SCAN, with Löwdin's projections of the states", "program": "our DFT code", "known_error": "In our tests on 61 crystals, our DFT code and VASP agreed within 0.05 eV on a centre and 1 point on a share nine times in ten, but another choice of orbitals often changes a share by 10 to 60% of itself, and typically moves a centre by 0.1 eV, or by 0.3 for an early metal's d and 0.7 for a metal's p."}, "notes": ["Our DFT code projects the states on free atoms' orbitals, made orthogonal by Löwdin's method, and our own script averages over energy, so counts and shares are approximate.", "A shell's centre is the mean energy of the middle 80% of its filled states, over all its element's atoms, and its marks are the means around their 10% and 90% points. Its count includes its share of the bonds, so a formally empty shell has one too.", "What a shell has below the lowest energy that is counted, as in the 2s bands of N, O and F, is left out, so its count can be short.", "Energies are from the valence-band top, and states are counted down to −12 eV. A shell may have gaps between its marks, so its centre is a mean and needn't be a level. Weight in a distant band can pull a mark far out, and the centre too.", "The shares of the highest filled and the lowest empty state are means over any states that are degenerate with them. Those within 0.3 eV can differ, since a flatter band nearby can outweigh that state.", "The rest of the states lies in shells that aren't named, such as most elements' outer s, or in no orbital, as between the atoms. Most metals' empty p shells aren't projected on, so their neighbours' counts and shares take in part of that weight.", "The d shell of Lu is wide enough to take in part of the neighbours' states, so its weight in the filled states can be too high.", "r²SCAN puts Lu's filled 4f levels too high, so their centre is too shallow.", "These states are calculated without spin–orbit coupling, which would split Ir 5d and Lu 4f.", "The remaining notes are on the crystal's structure and ground state.", "The magnetic orders were compared without spin–orbit coupling, which is strong on Ir, and can change which is lowest.", "r²SCAN can choose the wrong magnetic order, or give one to a crystal that really has none."], "caution": "The crystal's structure or ground state is in some doubt; see the notes after the results.", "values": {"filled_shells": {"Lu 5d": {"electrons_per_atom": 1.2, "centre_eV": -4.28, "lower_mark_eV": -6.6, "upper_mark_eV": -2.0}, "Lu 4f": {"electrons_per_atom": 14.0, "centre_eV": -3.2, "lower_mark_eV": -3.6, "upper_mark_eV": -2.7}, "Ir 5d": {"electrons_per_atom": 6.4, "centre_eV": -4.62, "lower_mark_eV": -6.9, "upper_mark_eV": -0.4}, "O 2p": {"electrons_per_atom": 4.9, "centre_eV": -3.7, "lower_mark_eV": -6.4, "upper_mark_eV": -1.6}}, "shares_within_0.3_eV_of_the_valence_band_top_percent": {"Ir 5d": 51, "O 2p": 43, "Lu 5d": 3, "Lu 4f": 1, "the rest": 2}, "shares_within_0.3_eV_of_the_conduction_band_bottom_percent": {"Ir 5d": 54, "O 2p": 39, "Lu 5d": 3, "Lu 4f": 1, "the rest": 2}, "shares_of_the_highest_filled_state_percent": {"Ir 5d": 49, "O 2p": 46, "Lu 5d": 2, "Lu 4f": 1, "the rest": 2}, "shares_of_the_lowest_empty_state_percent": {"Ir 5d": 54, "O 2p": 38, "Lu 5d": 5, "the rest": 2}}, "structure": {"cell": {"a": 5.189, "b": 5.559, "c": 8.995, "beta": 122.58}, "sites": [["Li", "2a", 0, 0, 0], ["Lu", "4e", 0.2166, 0.0806, 0.7418], ["Ir", "2d", 0.5, 0, 0.5], ["O", "4e", 0.1281, 0.1866, 0.4398], ["O", "4e", 0.2636, 0.7073, 0.4314], ["O", "4e", 0.384, 0.0506, 0.2527]], "relaxed_in": "r²SCAN", "starting_structure": "a calculated one from the Open Quantum Materials Database"}, "ground_state": {"method": "r²SCAN", "program": "our DFT code", "energy_above_hull_meV_per_atom": 24, "magnetic_order": "antiferromagnetic"}, "notes_on_the_results": {"notes": ["The remaining notes are on the crystal's structure and ground state.", "The ground state's band edges weren't searched for again with spin–orbit coupling, so its gap with that may be too wide.", "Without a U, the gap in r²SCAN of a compound with moments on an open d shell can be several times too narrow.", "By the formula's charges, its Ir has four 5d electrons, and in an octahedron spin–orbit coupling usually leaves such an ion with no moment (J = 0). So the real crystal may well have no moments on Ir, and no order of them. In our tests K₂OsBr₆ and Ba₂YIrO₆ kept their moments even with the coupling, though both are really non-magnetic (Warzanowski et al., doi:10.1103/PhysRevB.108.125120, 2023; and Hammerath et al., arXiv:1707.06027, 2017)."]}, "run_times": {"this_property": ["Our DFT code, r²SCAN single point with density of states (40 atoms, 72 k-points, 440-point k-mesh for the density of states, spin-polarised): 11 min on 16 vCPUs (Intel Xeon)."]}}